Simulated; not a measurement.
{"film": "amorphous In–Ga–Zn oxide (In:Ga:Zn = 1:3:6)", "defect": "one added H", "method": "Plane-wave PAW DFT in VASP 6.6.1, with the potentials In_d, Ga_d_GW, Zn, O and H, at 450 eV, in a periodic amorphous cell of about 72 metal atoms, made self-consistent at the one k-point (¼, ¼, ¼). Each run begins with a rough one in PBEsol, which in a charged cell gives a BRMIX warning, as it starts from neutral atoms. Every run is a single point at a structure that r²SCAN relaxed in our DFT code, in a cell that a learned potential had quenched. A defect's structure is a minimum from a search about one site. It needn't be the lowest there, nor its charge the stable one. The cell has one defect for about 100 O, and a uniform background cancels any charge. Its O are matched to the perfect film's by the least movement, which also names any vacant site, and a distance from the defect is from the nearest of that site and its H. r²SCAN and LAK are meta-GGAs, and HSE06 is a screened hybrid. A hyperfine coupling, as ESR or ENDOR sees it, is between the cell's one unpaired electron and a nucleus, with the atoms at rest, scalar relativity and no spin–orbit coupling. It has an isotropic (Fermi contact) part and a dipolar one, and its principal values include both. The core's polarisation is included for O, and left out for the metals. The nuclear g-factors are 5.586 for ¹H, −0.758 for ¹⁷O, 1.231 for ¹¹⁵In, 1.344 for ⁶⁹Ga and 0.350 for ⁶⁷Zn, from PySCF's table. An atom's spin is that within its own sphere, so the atoms' spins add up to less than one, and H's small sphere holds only about 37% of a neutral H atom's. The spread is the share of the atoms over which the spin lies, by the participation ratio of their spins' sizes. The pattern's standard deviation is that in field of all the ESR lines together, resolved splittings included, from the couplings of all the cell's In, Ga and H, taken as those isotopes, over all directions, at a g of 2 and in a much greater field. It isn't one line's width, and where one nucleus gives most of it, ESR may see separate lines. In, Ga and Zn count as bonded to O within 2.65, 2.35 and 2.5 Å, and to H within 2.45, 2.2 and 2.25, and H to O within 1.3.", "film's_making": "The film is modelled by 8 cubic, periodic and stoichiometric cells of 154 atoms, with no surface and no hydrogen of their own. A learned potential cooled each from a melt, at 10 K/ps from 1,900 to 700 K, at no pressure. r²SCAN relaxed the cells to zero pressure, though a cube keeps a shear stress of about 1 GPa, and aged them: it put a vacancy (neutral, and +2) or a proton at each O, or a hydride beside each metal atom, relaxed, undid that and relaxed again, and kept any form that was over 0.04 eV lower with no O–O or metal–metal bond. A wider search can still find lower ones. A sputtered or ALD film isn't made so, and its structure may differ.", "known_errors": "Such a form is almost never the stable one, and many sites have none. Of about 2,100, 99% lay over the mean of the two neighbouring charges in HSE06, and a neutral H atom by 1.7 to 3.2 eV. In eight small radicals in r²SCAN, each element's largest principal values were on average within 3% of those of PySCF with all electrons. In another, whose spin lies in a p orbital of O, r²SCAN's isotropic part there was 50% too large, and HSE06's 4%. At a Zn with spin in its d shell, the core's term that is left out can exceed the isotropic coupling. In six defects' cells in r²SCAN, four k-points moved the largest isotropic coupling by at most 3%, though in three the gap closed, so a larger cell, which wasn't tried, might not hold the electron so. LAK's and HSE06's values are at r²SCAN's structure, and would differ at their own. No second code has repeated a film.", "lab_check": "Against the largest principal values at ten nuclei, of interstitial Zn in ZnSe, H in CaF₂, muonium in MgO and the radicals ZnH, GaO and InO, HSE06's median miss was 5%, with eight within 30%, which passes our bars of 15% and three quarters. r²SCAN's was 5%, and LAK's 6%. But the only Ga and In among them, in GaO and InO, were 46 and 68% too small in HSE06, 30 and 44% in r²SCAN, and 10 and 12% in LAK. We found no measured coupling of a vacancy, or in a film.", "series": "Hyperfine couplings: added H atoms in amorphous In–Ga–Zn oxide (In:Ga:Zn = 1:3:6)", "cell": {"name": "cell 8, site 103", "atoms_with_no_defect": "In7 Ga21 Zn42 O84", "side_Å": 12.48, "film's_density_g/cm³": 5.44}, "charge": "0", "hydrogen_is": "H on metal", "about_this_form": ["This form is a minimum in r²SCAN, but not in HSE06. Relaxing it in HSE06 in our DFT code led to another structure, with a move of 0.6 Å and a formation energy about 0.1 eV lower. All values here, HSE06's included, are at r²SCAN's structure."], "electrons": "one fewer than O²⁻, OH⁻, H⁻ and H₂ need, as with a neutral H atom or a hole on O", "energy_over_the_mean_of_the_two_neighbouring_charges'_forms_(at_−1,_the_one_that_was_searched_as_H⁻_on_metal)_in_HSE06_in_dft,_which_is_positive_if_this_form_is_never_the_stable_one_eV": 2.4, "spin's_spread": {"r²SCAN": 0.049, "LAK": 0.05, "HSE06": 0.038}, "atom_with_the_most_spin_in_its_sphere": {"r²SCAN": "H 154", "LAK": "H 154", "HSE06": "H 154"}, "nuclei,_which_are_any_H_and_the_atoms_with_the_most_spin_or_contact_density": [{"nucleus": "¹H of atom 154", "neighbours_(and_how_many_O_each_metal_has)": "Zn at 1.76 Å (3 O), Zn at 1.80 Å (4 O); nearest O at 2.22 and 2.30 Å", "spin_in_s,_p_and_d": {"r²SCAN": "0.214 0.001 0.000", "LAK": "0.212 0.000 0.000", "HSE06": "0.248 0.000 0.000"}, "isotropic_coupling_MHz": {"HSE06": 946}, "principal_values_MHz": {"HSE06": [945, 946, 948]}}, {"nucleus": "¹⁷O of atom 114", "neighbours_(and_how_many_O_each_metal_has)": "Zn at 1.91 Å (3 O), Zn at 1.95 Å (4 O), Zn at 1.98 Å (4 O), Zn at 2.02 Å (4 O); H at 2.30 Å", "from_the_defect_Å": 2.3, "in_the_perfect_film": "Zn at 1.91 Å (4 O), Zn at 1.92 Å (4 O), Zn at 1.96 Å (4 O), Zn at 1.98 Å (4 O)", "moved_from_there_Å": 0.24, "spin_in_s,_p_and_d": {"r²SCAN": "0.005 0.145 0.000", "LAK": "0.005 0.154 0.000", "HSE06": "0.006 0.154 0.000"}, "isotropic_coupling_MHz": {"HSE06": -38.8}, "principal_values_MHz": {"HSE06": [-8.9, -9.6, -98.0]}}, {"nucleus": "¹⁷O of atom 86", "neighbours_(and_how_many_O_each_metal_has)": "Ga at 1.87 Å (4 O), Ga at 1.90 Å (4 O), Zn at 2.05 Å (4 O), Zn at 2.19 Å (4 O); H at 2.22 Å", "from_the_defect_Å": 2.22, "in_the_perfect_film": "Ga at 1.86 Å (4 O), Ga at 1.90 Å (4 O), Zn at 2.05 Å (4 O), Zn at 2.10 Å (4 O)", "moved_from_there_Å": 0.15, "spin_in_s,_p_and_d": {"r²SCAN": "0.005 0.064 0.000", "LAK": "0.005 0.065 0.000", "HSE06": "0.005 0.067 0.000"}, "isotropic_coupling_MHz": {"HSE06": -42.0}, "principal_values_MHz": {"HSE06": [-28.5, -28.5, -68.8]}}, {"nucleus": "⁶⁷Zn of atom 55", "neighbours": "O at 1.85, 1.91 and 2.02 Å; H at 1.76 Å; nearest metal Zn at 2.85 Å", "from_the_defect_Å": 1.76, "in_the_perfect_film": "O at 1.87, 1.91, 2.12 and 2.32 Å; nearest metal Ga at 2.78 Å", "moved_from_there_Å": 0.41, "spin_in_s,_p_and_d": {"r²SCAN": "-0.010 0.014 0.056", "LAK": "-0.011 0.013 0.058", "HSE06": "-0.011 0.016 0.052"}, "isotropic_coupling_MHz": {"HSE06": -52.1}, "principal_values_MHz": {"HSE06": [-34.7, -55.3, -66.4]}}, {"nucleus": "⁶⁷Zn of atom 41", "neighbours": "O at 1.93, 1.98, 2.02 and 2.19 Å; H at 1.80 Å; nearest metal Zn at 2.85 Å", "from_the_defect_Å": 1.8, "in_the_perfect_film": "O at 1.92, 1.94, 1.97 and 2.10 Å; nearest metal Ga at 3.05 Å", "moved_from_there_Å": 0.08, "spin_in_s,_p_and_d": {"r²SCAN": "-0.008 -0.003 0.056", "LAK": "-0.008 -0.005 0.060", "HSE06": "-0.008 -0.002 0.047"}, "isotropic_coupling_MHz": {"HSE06": -34.8}, "principal_values_MHz": {"HSE06": [-22.6, -38.3, -43.6]}}, {"nucleus": "⁶⁹Ga of atom 26", "neighbours": "O at 1.83, 1.84, 1.87 and 1.90 Å; nearest metal Zn at 2.96 Å", "from_the_defect_Å": 2.39, "in_the_perfect_film": "O at 1.82, 1.84, 1.86 and 1.90 Å; nearest metal Zn at 2.95 Å", "moved_from_there_Å": 0.05, "spin_in_s,_p_and_d": {"r²SCAN": "-0.002 -0.003 0.000", "LAK": "-0.002 -0.003 0.000", "HSE06": "-0.002 -0.003 0.000"}, "isotropic_coupling_MHz": {"HSE06": -37.3}, "principal_values_MHz": {"HSE06": [-36.7, -37.5, -37.7]}}, {"nucleus": "⁶⁷Zn of atom 53", "neighbours": "O at 1.91, 1.98, 2.00 and 2.09 Å; nearest metal Ga at 2.76 Å", "from_the_defect_Å": 3.48, "in_the_perfect_film": "O at 1.86, 1.95, 1.96 and 2.25 Å; nearest metal Ga at 2.75 Å", "moved_from_there_Å": 0.41, "spin_in_s,_p_and_d": {"r²SCAN": "-0.001 -0.001 0.004", "LAK": "-0.002 -0.001 0.004", "HSE06": "-0.001 0.000 0.002"}, "isotropic_coupling_MHz": {"HSE06": -4.9}, "principal_values_MHz": {"HSE06": [-4.2, -4.9, -5.5]}}], "ESR_pattern's_standard_deviation_mT": {"whole": {"r²SCAN": 15.0, "LAK": 14.7, "HSE06": 17.0}, "without_the_nucleus_that_adds_most": {"r²SCAN": 1.6, "LAK": 1.7, "HSE06": 1.6}}, "run_times": ["r²SCAN single point with spin, and hyperfine couplings, in VASP (155 atoms): 2,451 s on 16 vCPUs (AMD EPYC).", "LAK single point with spin, and hyperfine couplings, in VASP (155 atoms): 1,534 s on 16 vCPUs (AMD EPYC).", "HSE06 single point with spin, and hyperfine couplings, in VASP (155 atoms): 3,366 s on 32 vCPUs (AMD EPYC)."]}